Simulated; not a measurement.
{"formula": "CdZnSi2P4", "space_group": "I-4", "property": "Raman spectrum", "method": {"name": "harmonic modes at Γ, from force constants, Born charges and Raman tensors by perturbation theory in r²SCAN, with Placzek's formula for a powder's areas at 532 nm and 300 K, off resonance", "program": "The DFT code, with our own scripts for the modes, their symmetries and their areas", "known_error": "In our tests on 40 insulators, half of 110 measured Raman lines were met within 1.4%, and nine in ten within 7%; the line of largest area was the one that is measured strongest in 8 of 10 crystals (whose spectra we took from memory), and no efficiency was set against a measured one."}, "notes": ["Strongest means of largest area. Widths aren't calculated, and a narrow line may stand taller.", "Only a few kinds of bond are examined in naming a mode's motion, so it may also stretch others.", "The remaining notes are on the crystal's structure and ground state.", "The gap in r²SCAN is typically 20 to 30% too narrow, by our tests."], "caution": "Some of these results are doubtful; see the notes after them.", "values": {"lines_allowed_by_symmetry": 15, "strongest_line_cm-1": 172, "strongest_line_percent_of_area": 23, "strongest_line_efficiency_1e-9_per_cm_per_sr": 390, "total_efficiency_1e-9_per_cm_per_sr": 1700, "lines": [{"frequency_cm-1": 86, "symmetry": "E", "area_percent_of_strongest": 31, "kinetic_energy_and_motion": "Cd 44%, Zn 33%, P 19%"}, {"frequency_cm-1": 105, "symmetry": "B", "area_percent_of_strongest": 65, "kinetic_energy_and_motion": "Cd 58%, Zn 19%"}, {"frequency_cm-1": 136, "symmetry": "B", "area_percent_of_strongest": 18, "kinetic_energy_and_motion": "Zn 50%, Si 27%, P 21%"}, {"frequency_cm-1": 172, "symmetry": "E", "area_percent_of_strongest": 100, "kinetic_energy_and_motion": "P 31%, Si 30%, Zn 29%"}, {"frequency_cm-1": 254, "symmetry": "E", "area_percent_of_strongest": 10, "kinetic_energy_and_motion": "P 46%, Si 35%"}, {"frequency_cm-1": 302, "symmetry": "E", "area_percent_of_strongest": 25, "kinetic_energy_and_motion": "P 84%; stretches Zn–P"}, {"frequency_cm-1": 312, "symmetry": "A", "area_percent_of_strongest": 89, "kinetic_energy_and_motion": "P 100%; stretches Zn–P"}, {"frequency_cm-1": 320, "symmetry": "B", "area_percent_of_strongest": 16, "kinetic_energy_and_motion": "P 81%; stretches Zn–P"}, {"frequency_cm-1": 324, "symmetry": "B", "area_percent_of_strongest": 47, "kinetic_energy_and_motion": "P 61%, Si 29%"}, {"frequency_cm-1": 329, "symmetry": "A", "area_percent_of_strongest": 8, "kinetic_energy_and_motion": "P 100%"}, {"frequency_cm-1": 383, "symmetry": "A", "area_percent_of_strongest": "<1", "kinetic_energy_and_motion": "P 100%; stretches Si–P"}, {"frequency_cm-1": 444, "symmetry": "B", "area_percent_of_strongest": "<1", "kinetic_energy_and_motion": "Si 61%, P 38%; stretches Si–P"}, {"frequency_cm-1": 449, "symmetry": "E", "area_percent_of_strongest": 2, "kinetic_energy_and_motion": "Si 60%, P 40%; stretches Si–P"}, {"frequency_cm-1": 479, "symmetry": "E", "area_percent_of_strongest": 12, "kinetic_energy_and_motion": "Si 55%, P 45%; stretches Si–P"}, {"frequency_cm-1": 488, "symmetry": "B", "area_percent_of_strongest": 3, "kinetic_energy_and_motion": "P 50%, Si 50%; stretches Si–P"}], "optical_modes_by_where_symmetry_allows_them": {"Raman": "3A", "Raman and infrared": "6B + 6E"}, "mean_electronic_permittivity": 9.63}, "structure": {"cell": {"a": 5.527, "c": 10.512}, "sites": [["Cd", "2a", 0, 0, 0], ["Zn", "2c", 0, 0.5, 0.25], ["Si", "2b", 0, 0, 0.5], ["Si", "2d", 0, 0.5, 0.75], ["P", "8g", 0.2183, 0.2385, 0.6304]], "relaxed_in": "r²SCAN", "starting_structure": "a calculated one from the Open Quantum Materials Database"}, "ground_state": {"method": "r²SCAN", "program": "dft", "energy_above_hull_meV_per_atom": 14, "magnetic_order": "none"}, "notes_on_the_results": {"notes": ["The line at 312 cm⁻¹ is 89% as strong as the strongest, so a small error could make them change places.", "For the three strongest lines, the sites with at least 15% of the kinetic energy are: P (31%), Zn (29%) and Si1 (17%) in the E line at 172 cm⁻¹; P (100%) in the A line at 312 cm⁻¹; Cd (58%) and Zn (19%) in the B line at 105 cm⁻¹. An element's sites are numbered in the structure's order.", "With a least direct gap of only 1.71 eV in r²SCAN, the Raman strengths are rough, and in our test a gap of 1.2 eV gave ZnO the wrong strongest line. They grow fast as a gap narrows, so any error in the gap shows in them, and a laser of 2.33 eV that is near the real gap, or above it, gives other strengths, by resonance.", "Polar modes are given at their transverse frequencies, with only the Raman area that is scattered within about 15 cm⁻¹ of those. Their longitudinal and oblique waves scatter at other frequencies, up to 509 cm⁻¹, and are left out of the lines, the total and the shares.", "A separate calculation of its harmonic spectrum, by frozen waves, found no imaginary mode at its own wavevectors."]}, "run_times": {"this_property": ["r²SCAN DFPT Γ-point phonons, permittivity and Born charges with their ground state (8 atoms, 5×5×5 k-mesh, further k-points of its own for the field's response): 24 s on 16 vCPUs (AMD EPYC).", "r²SCAN DFPT Raman tensors and χ⁽²⁾ with their ground state (8 atoms, 4×4×4 k-mesh, 7×7×7 k-mesh for the density and further k-points of its own for the field's response): 5.3 min on 16 vCPUs (AMD EPYC).", "Together these used 92 vCPU-minutes."]}}